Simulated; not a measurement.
{"formula": "Ba2YCu2CoO7", "space_group": "Pmmm", "property": "magnetic ground state among collinear orders", "method": {"name": "r²SCAN+U (U = 3 eV on Cu and 2.3 eV on Co)", "program": "dft", "known_error": "On oxides and halides with a U in our tests, it told rightly whether a magnet has a net moment or is an antiferromagnet in 158 of 184, missed measured ordered moments by 0.3 μB on average, and gave an order to 10 of 11 that really have none. Its competing phases and elements may have used any of our builds. Put on one zero, their energies agreed within 0.13 meV per atom in nine of ten, but about one magnetic run in fifty ended in another state."}, "notes": ["The moments are spins alone, and a site's is that within a sphere whose radius is about 0.4 of its atom's shortest bond.", "A label such as O4 counts that element's sites, in the structure's order.", "In our tests on ten oxides and oxychlorides of divalent Cu, the gap in r²SCAN with a U missed measured ones by 0.4 eV on average, and was from 1.0 too narrow to 0.4 too wide.", "Where Cu is beyond divalent, the gap and the moments can be false: r²SCAN with a U gave both to LaCuO₃, whose films are paramagnetic metals (Wang et al., arXiv:2504.07369, 2025)."], "caution": "Some of these results are doubtful; see the notes after them.", "structure": {"cell": {"a": 3.852, "b": 3.868, "c": 11.702}, "sites": [["Ba", "2q", 0, 0, 0.3117], ["Y", "1a", 0, 0, 0], ["Cu", "2t", 0.5, 0.5, 0.1388], ["Co", "1h", 0.5, 0.5, 0.5], ["O", "1d", 0.5, 0, 0.5], ["O", "2r", 0, 0.5, 0.1223], ["O", "2s", 0.5, 0, 0.1216], ["O", "2t", 0.5, 0.5, 0.3466]], "relaxed_in": "r²SCAN+U (U = 3 eV on Cu and 2.3 eV on Co)", "starting_structure": "a calculated one from the Materials Project"}, "values": {"magnetic_order": "antiferromagnetic", "kind_of_order_is_decided_in_this_method": true, "net_moment_μB_per_formula_unit": 0.0, "site_moments_μB": {"Cu": [0.59, -0.59], "Co": [1.71, -1.71], "O4": [0.07, -0.07]}, "list_of_orders": [{"order": "the ground state's order (spins opposed in all of the Cu–Cu pairs at 3.39 Å, all at 3.83 Å, all at 3.89 Å, all of the Co–Co pairs at 3.89 Å and all of the Co–Cu pairs at 4.15 Å)", "energy_meV_per_magnetic_atom": -57}, {"order": "spins opposed in none of the Cu–Cu pairs at 3.39 Å, all at 3.83 Å, all at 3.89 Å, all of the Co–Co pairs at 3.89 Å and all of the Co–Cu pairs at 4.15 Å", "energy_meV_per_magnetic_atom": -55}, {"order": "spins opposed in all of the Cu–Cu pairs at 3.39 Å, all at 3.83 Å, all at 3.89 Å, all of the Co–Co pairs at 3.89 Å and none of the Co–Cu pairs at 4.15 Å", "energy_meV_per_magnetic_atom": -52}, {"order": "Co opposed to Cu (spins opposed in none of the Cu–Cu pairs at 3.39 Å, none at 3.83 Å, none at 3.89 Å, none of the Co–Co pairs at 3.89 Å and all of the Co–Cu pairs at 4.15 Å)", "energy_meV_per_magnetic_atom": -3.0}, {"order": "parallel spins", "energy_meV_per_magnetic_atom": 0}]}, "ground_state": {"method": "r²SCAN+U", "program": "dft", "energy_above_hull_meV_per_atom": 24}, "notes_on_the_results": {"notes": ["By their coarse meshes of k-points, the list's energies can be several meV off.", "Spins are opposed in all of the Cu–Cu pairs at 3.25 Å and in all of the Co–Co pairs at 3.85 Å. The pairs that O bridges at over 140° are Cu–O–Cu at 3.85 Å (169°) and 3.87 Å (168°), all opposed; Co–O–Co at 3.87 Å (180°), all opposed; and Co–O–Cu at 4.23 Å (180°), all opposed.", "This is the lowest state found from 18 collinear starts. The list's distances and energies, per Cu or Co atom, are from rougher runs with fewer k-points, on the structure relaxed from parallel spins. With the two compared states relaxed and with the full k-points, this state lies 81 meV per Cu or Co atom below parallel spins. The list leaves out further states, from −50 up.", "The electrons with a U may settle in several states, and this is the lowest that a search found in this cell. The orbitals with a U have less symmetry than the starting structure, and the atoms were free to follow. A run that starts from free atoms' orbitals, with high parallel spins, ends instead in a metal. That lies 7 meV per atom above the lowest state that a search of the orbitals finds, with both on a starting guess that a learned potential had relaxed and DFT hadn't."]}}